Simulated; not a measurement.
{"formula": "V2CSe", "space_group": "P6_3/mmc", "property": "optical response and colour of a metal", "method": {"name": "r²SCAN", "program": "dft", "known_error": "In our tests on 21 metals, its reflectance near 633 nm missed the measured one by 4 percentage points in the median, but by 19 to 28 in copper, TiN and AuAl₂, and in an earlier test by 38 in VN."}, "notes": ["The spectrum is that of independent particles, without local fields or spin–orbit coupling. The free electrons' damping isn't calculated, but taken as 0.1 eV. The transitions between bands are smeared by 0.1 eV, and their lifetimes, which would smooth peaks and dips, are left out.", "A reflectance is a flat surface's at normal incidence, and the colour is that of its mirror reflection in daylight. They and ε are means over polarisations. The film is free-standing and has that mean ε, and the sunlight is AM1.5G. The sphere is far smaller than the wavelength, and a value for a range is a mean over photon energy.", "These are the figures of the magnetic order that is given, and can change much with that order. The plasma energy and colour can be far off if the moments are false.", "The lowest plasmon is taken as the first energy at which ε₁ rises through zero with an ε₂ under 2, or under 5 if that zero is sharp. The strongest peak of energy loss can lie far higher. Over 8 eV ε₁ often grazes zero, so the plasmon can be many eV wide, and another zero could have counted. Its energy hasn't been tested against measurement."], "caution": "The crystal's structure or ground state is in some doubt; see the notes after the results.", "structure": {"cell": {"a": 3.191, "c": 11.131}, "sites": [["V", "4f", "1/3", "2/3", 0.586], ["C", "2a", 0, 0, 0], ["Se", "2c", "1/3", "2/3", 0.25]], "relaxed_in": "r²SCAN", "starting_structure": "a calculated one from the Alexandria database"}, "values": {"unscreened_plasma_energy_of_free_electrons_eV": 3.11, "least_unscreened_plasma_energy_over_polarisations_eV": 2.14, "polarisation_of_plasmon_and_onset": "across c", "lowest_plasmon_eV": 22.99, "interband_onset_eV": null, "reflectance_percent": {"450 nm": 43, "550 nm": 41, "633 nm": 47, "650 nm": 49}, "permittivity_at_633_nm": {"ε1": -0.93, "ε2": 12}, "interband_ε2": {"0.5 eV": 97, "0.75 eV": 65, "1 eV": 46, "1.25 eV": 29, "1.5 eV": 23, "2 eV": 12, "3 eV": 12, "5 eV": 14}, "plasmonic_quality_−ε1/ε2_at_633_nm": 0.08, "colour_CIELAB": {"L*": 71, "a*": 3, "b*": -1, "C*": 3}, "sunlight_absorbed_by_an_opaque_piece_percent": 44, "daylight_through_a_10_nm_film_percent": 35, "width_of_hyperbolic_range_eV": 0.0, "absorption_of_a_small_sphere_in_water_um2_per_um3": {"400 to 700 nm": 15, "700 to 1350 nm": 6.2}, "mean_interband_ε2_from_800_to_2500_nm": 48}, "ground_state": {"method": "r²SCAN", "program": "dft", "energy_above_hull_meV_per_atom": 186, "magnetic_order": "antiferromagnetic", "kind_of_order_is_decided_in_this_method": false}, "notes_on_the_results": {"notes": ["The free electrons' plasma energy is 3.11 eV (3.5 across c and 2.1 along c). The plasmon is given for light polarised across c, where the crystal conducts best. That polarisation's ε₁ first rises through zero at 1.84 eV, but with an ε₂ of 11 that is too damped to count as a plasmon. The lowest zero that is sharp, or has little loss, is the plasmon at 22.99 eV.", "Up to 8 eV, the mean ε₂ of the transitions between bands has local peaks of 15 at 5.1 eV and 8.3 at 6.7 eV. For light polarised across c, the ε₂ of the transitions between bands is already over 1 at 0.3 eV, the lowest energy that is looked at, so no onset is given. A clear window, in which it stays under 1 just above the plasmon, is looked for only where the plasmon lies under 5 eV.", "At 633 nm, by axis, ε is 1.8 + 11i across c and −6.5 + 14i along c. Depending on the polarisation, it reflects 40% across c and 59% along c, a contrast of 19 points.", "The absorption of a small sphere of it in water has no strong, clear peak between 0.5 and 5 eV, but rises to 34 μm² per μm³ by 5 eV. The sphere's plasmon needs ε₁ near −3.5 and a small ε₂.", "From 2.35 eV to 3.30 eV, ε₁ is negative for one polarisation and positive for another, and that is the widest of several such stretches. But to count as hyperbolic it has to be larger in size than ε₂ in both, and no such range is 0.05 eV wide. Within that stretch it comes nearest at 3.04 eV, where ε is 7.0 + 11i across c and −4.3 + 12i along c.", "The remaining notes are on the crystal's structure and ground state.", "The magnetic order is undecided, since the lowest states are too close to rank with confidence. DFT often gives a metal weak moments that the real one lacks, so this one's may not be real."]}, "run_times": {"this_property": ["r²SCAN single point with independent-particle optics (8 atoms, 1,280 k-points, 99 bands, k·p interpolation between the k-points, spin-polarised): 2.9 min on 4 vCPUs (AMD EPYC)."]}}